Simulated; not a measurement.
{"material": "amorphous Ti₀.₆Mg₀.₄O₁.₆ on GaN", "family": "amorphous insulators on GaN and silicon carbide", "design": {"channel": "GaN", "host": "Ti", "guest": "Mg", "share": 0.4, "nitrogen": 0}, "what": "one cell of amorphous Ti₀.₆Mg₀.₄O₁.₆", "formula": "Mg17Ti26O69", "method": "Quenched from the melt with the learned potential PET-MAD, which also gave the vibrations, and relaxed with its cell in r²SCAN (our DFT code). The gap with vibrations is from one snapshot, so its difference from the gap at rest is noisy. A gap is at Γ. It passes over one filled level for every 20 anions, and up to as many empty ones that are spread over fewer than ten atoms. The optical permittivity is from r²SCAN in VASP.", "check_against_measurements": {"summary": "Barriers for holes were compared with 18 photoemission values from three groups, mostly of simple oxides on GaN. A change of insulator within one group's values was 0.63 eV off, against 1.03 eV for predicting no change, but among the metal oxides alone it was hardly better than predicting no change. Barriers for electrons failed the same check (1.6 eV off, no better than no change), and oxynitrides, the interface's own dipole and the other properties are unchecked.", "properties": {"barrier for holes": {"bar": "missed, with an error in a change of 0.63 eV, where 0.5 was allowed and predicting no change gives 1.03", "least_change_taken_as_resolved": "0.65 eV"}}, "failed": {"barrier for electrons": "an error in a change of 1.63 eV, against a bar of 0.50 and 1.60 for predicting no change"}}, "caveats": ["The hybrid's gaps of these glasses can miss those of real films by about 2 eV either way. Silica's is 9.9 eV against a measured 8.9 (Afanas'ev and Stesmans, 2000), and MgO's barriers on GaN are 2.3 eV for holes and 0.1 for electrons, against a measured 1.2 and 2.8 (Supardan and colleagues, 2019)."], "caution": "Some of these results are doubtful; see the notes after them.", "quench_ps": 15.0, "partly_crystallised": false, "density_g_cm3": 3.347, "optical_permittivity_zz": 3.988, "gap_ev": {"r2scan": 3.418, "hse06": 4.643, "dielectric_dependent_pbe0": 5.421, "dielectric_dependent_pbe0_with_vibrations": 5.111}, "cations": {"Mg": {"anions_around": 5.0, "median_bond_angstrom": 2.049}, "Ti": {"anions_around": 5.269, "median_bond_angstrom": 1.911}}, "largest_force_left_ev_angstrom": 0.032, "structure_from_learned_potential": {"lattice_angstrom": [[11.124, 0.0, 0.0], [0.0, 11.124, 0.0], [0.0, 0.0, 11.124]], "sites_fractional": [["O", 0.9858, 0.6153, 0.6888], ["Mg", 0.5488, 0.6489, 0.2592], ["Mg", 0.4589, 0.1158, 0.6299], ["Mg", 0.1554, 0.6722, 0.7171], ["Ti", 0.8358, 0.6435, 0.2764], ["O", 0.3791, 0.2929, 0.2425], ["O", 0.4938, 0.2247, 0.4703], ["O", 0.1151, 0.9425, 0.4901], ["Ti", 0.6245, 0.6269, 0.5183], ["O", 0.4009, 0.7591, 0.1342], ["O", 0.938, 0.8525, 0.7594], ["Ti", 0.3068, 0.596, 0.5002], ["Mg", 0.9702, 0.2263, 0.7347], ["O", 0.7337, 0.0741, 0.4579], ["O", 0.0891, 0.3664, 0.3336], ["O", 0.523, 0.0408, 0.3087], ["O", 0.1572, 0.2065, 0.0775], ["O", 0.7123, 0.9823, 0.7747], ["O", 0.2633, 0.2139, 0.8834], ["Mg", 0.0559, 0.9187, 0.8882], ["Ti", 0.1891, 0.9949, 0.3559], ["Ti", 0.055, 0.2466, 0.2061], ["Mg", 0.3524, 0.4527, 0.3011], ["Mg", 0.6324, 0.9329, 0.4246], ["O", 0.9116, 0.2307, 0.1419], ["O", 0.5714, 0.983, 0.5961], ["Ti", 0.5352, 0.3545, 0.1354], ["O", 0.2709, 0.1351, 0.4196], ["O", 0.0763, 0.0979, 0.279], ["Mg", 0.2408, 0.7439, 0.2272], ["O", 0.8963, 0.0003, 0.9657], ["Ti", 0.7352, 0.094, 0.6192], ["O", 0.6952, 0.6142, 0.3663], ["O", 0.7929, 0.3607, 0.4391], ["O", 0.7413, 0.7545, 0.7664], ["O", 0.578, 0.6101, 0.9136], ["Ti", 0.0553, 0.7757, 0.4332], ["O", 0.858, 0.7961, 0.248], ["Ti", 0.6305, 0.0843, 0.1621], ["O", 0.0901, 0.0628, 0.783], ["Ti", 0.1743, 0.3468, 0.9684], ["O", 0.6704, 0.4152, 0.0537], ["Ti", 0.4126, 0.1685, 0.3379], ["Ti", 0.6142, 0.8477, 0.6897], ["O", 0.3141, 0.5886, 0.6652], ["O", 0.451, 0.6362, 0.4339], ["O", 0.2284, 0.5808, 0.3138], ["O", 0.7636, 0.009, 0.1908], ["Ti", 0.2164, 0.1526, 0.7242], ["Ti", 0.8406, 0.155, 0.0056], ["O", 0.5802, 0.8251, 0.2847], ["O", 0.6998, 0.652, 0.1377], ["O", 0.6849, 0.7939, 0.5403], ["O", 0.1222, 0.957, 0.0532], ["O", 0.3512, 0.2541, 0.674], ["Ti", 0.7543, 0.4027, 0.5808], ["Ti", 0.3279, 0.8964, 0.8011], ["O", 0.512, 0.1572, 0.8033], ["O", 0.312, 0.4285, 0.4766], ["O", 0.1707, 0.7014, 0.5231], ["O", 0.9472, 0.7851, 0.0021], ["O", 0.5012, 0.8759, 0.8158], ["O", 0.0938, 0.598, 0.8874], ["O", 0.2933, 0.4462, 0.95], ["Ti", 0.4244, 0.2831, 0.8461], ["O", 0.0699, 0.3665, 0.8407], ["O", 0.5343, 0.6851, 0.6693], ["Mg", 0.7105, 0.839, 0.1545], ["Ti", 0.861, 0.7225, 0.6521], ["Ti", 0.7059, 0.559, 0.0009], ["O", 0.3182, 0.874, 0.3358], ["O", 0.5915, 0.4661, 0.5475], ["O", 0.3177, 0.0452, 0.193], ["O", 0.674, 0.1392, 0.0092], ["O", 0.8917, 0.0976, 0.6407], ["O", 0.4642, 0.2842, 0.0087], ["Mg", 0.5091, 0.7741, 0.9747], ["Ti", 0.082, 0.5177, 0.2501], ["Mg", 0.9778, 0.9072, 0.1534], ["Ti", 0.997, 0.6364, 0.0187], ["O", 0.1387, 0.6495, 0.114], ["O", 0.1012, 0.4132, 0.1136], ["O", 0.1826, 0.8275, 0.7911], ["Ti", 0.4417, 0.9001, 0.2221], ["O", 0.3319, 0.9827, 0.935], ["O", 0.6851, 0.2497, 0.6256], ["O", 0.5295, 0.9671, 0.0843], ["O", 0.8626, 0.5492, 0.9209], ["O", 0.3164, 0.0153, 0.6841], ["O", 0.889, 0.391, 0.6907], ["Mg", 0.6728, 0.2326, 0.4071], ["Mg", 0.0099, 0.9696, 0.6366], ["Mg", 0.4503, 0.3682, 0.5844], ["Ti", 0.4564, 0.5927, 0.7817], ["O", 0.6143, 0.2422, 0.2357], ["O", 0.0968, 0.8449, 0.284], ["O", 0.1163, 0.231, 0.6221], ["O", 0.8724, 0.2358, 0.8821], ["O", 0.4777, 0.4285, 0.7697], ["O", 0.9251, 0.5573, 0.1594], ["Mg", 0.5731, 0.028, 0.9058], ["Mg", 0.1855, 0.2929, 0.4764], ["O", 0.9874, 0.6235, 0.363], ["O", 0.7739, 0.5836, 0.5952], ["Mg", 0.2524, 0.6136, 0.98], ["Ti", 0.9628, 0.4877, 0.7985], ["Ti", 0.8072, 0.883, 0.8747], ["Ti", 0.2405, 0.0621, 0.0502], ["O", 0.9276, 0.8124, 0.5281], ["O", 0.4843, 0.4979, 0.1982], ["O", 0.3654, 0.6974, 0.8769], ["O", 0.6898, 0.8404, 0.9787]]}, "structure_after_r2scan": {"lattice_angstrom": [[11.299, -0.057, -0.021], [-0.057, 11.052, -0.028], [-0.021, -0.028, 10.973]], "sites_fractional": [["O", 0.9821, 0.6189, 0.687], ["Mg", 0.5552, 0.6448, 0.2626], ["Mg", 0.4558, 0.1107, 0.6253], ["Mg", 0.1522, 0.6717, 0.7128], ["Ti", 0.8399, 0.6406, 0.2797], ["O", 0.3806, 0.2915, 0.2402], ["O", 0.4957, 0.2234, 0.4696], ["O", 0.1167, 0.9438, 0.493], ["Ti", 0.6265, 0.6252, 0.5227], ["O", 0.396, 0.7605, 0.1324], ["O", 0.9345, 0.8557, 0.761], ["Ti", 0.3097, 0.5986, 0.497], ["Mg", 0.9737, 0.2265, 0.7336], ["O", 0.7313, 0.0761, 0.4594], ["O", 0.0951, 0.3653, 0.3328], ["O", 0.5222, 0.0391, 0.3102], ["O", 0.156, 0.2057, 0.0715], ["O", 0.7114, 0.9832, 0.779], ["O", 0.2622, 0.219, 0.8762], ["Mg", 0.0554, 0.9179, 0.8868], ["Ti", 0.1911, 0.9945, 0.3573], ["Ti", 0.0573, 0.2459, 0.2044], ["Mg", 0.3506, 0.4525, 0.295], ["Mg", 0.6345, 0.9316, 0.4247], ["O", 0.913, 0.2309, 0.1461], ["O", 0.5709, 0.9803, 0.5961], ["Ti", 0.5348, 0.354, 0.1319], ["O", 0.2737, 0.1355, 0.4221], ["O", 0.0819, 0.0955, 0.275], ["Mg", 0.2412, 0.7445, 0.2283], ["O", 0.8979, 0.0005, 0.9745], ["Ti", 0.7345, 0.095, 0.6222], ["O", 0.6996, 0.6157, 0.3694], ["O", 0.791, 0.3614, 0.4366], ["O", 0.7407, 0.7544, 0.7729], ["O", 0.573, 0.613, 0.9156], ["Ti", 0.0565, 0.776, 0.4355], ["O", 0.8626, 0.7945, 0.2501], ["Ti", 0.6271, 0.083, 0.1614], ["O", 0.0896, 0.0623, 0.7809], ["Ti", 0.1747, 0.3495, 0.9641], ["O", 0.6676, 0.4149, 0.0474], ["Ti", 0.4123, 0.1669, 0.3365], ["Ti", 0.6145, 0.849, 0.6943], ["O", 0.3142, 0.5937, 0.6651], ["O", 0.4548, 0.6367, 0.4354], ["O", 0.2307, 0.5817, 0.3143], ["O", 0.7541, 0.0076, 0.2001], ["Ti", 0.2154, 0.1498, 0.7187], ["Ti", 0.8413, 0.1563, 0.0076], ["O", 0.5798, 0.8224, 0.2831], ["O", 0.7051, 0.6481, 0.1385], ["O", 0.6925, 0.7945, 0.5465], ["O", 0.1249, 0.9503, 0.0532], ["O", 0.3499, 0.2513, 0.6666], ["Ti", 0.7551, 0.4017, 0.5813], ["Ti", 0.3267, 0.8933, 0.8016], ["O", 0.5098, 0.1572, 0.7983], ["O", 0.316, 0.4301, 0.4746], ["O", 0.1707, 0.7005, 0.523], ["O", 0.9455, 0.783, 0.0027], ["O", 0.5008, 0.8794, 0.8181], ["O", 0.0918, 0.5987, 0.8866], ["O", 0.2916, 0.4529, 0.9512], ["Ti", 0.4213, 0.282, 0.8402], ["O", 0.0695, 0.3687, 0.8368], ["O", 0.5356, 0.6857, 0.6711], ["Mg", 0.7148, 0.8352, 0.1606], ["Ti", 0.8571, 0.7268, 0.6532], ["Ti", 0.7037, 0.5603, 0.9966], ["O", 0.3192, 0.8744, 0.3392], ["O", 0.5938, 0.4635, 0.5462], ["O", 0.3183, 0.0441, 0.1953], ["O", 0.6769, 0.138, 0.0084], ["O", 0.8892, 0.0979, 0.6421], ["O", 0.4616, 0.2822, 0.0056], ["Mg", 0.5078, 0.7793, 0.9777], ["Ti", 0.0833, 0.5182, 0.2498], ["Mg", 0.9831, 0.9036, 0.154], ["Ti", 0.9948, 0.634, 0.0187], ["O", 0.136, 0.6501, 0.1159], ["O", 0.1013, 0.4126, 0.1113], ["O", 0.1814, 0.8256, 0.7938], ["Ti", 0.4408, 0.8987, 0.2235], ["O", 0.3281, 0.9864, 0.9336], ["O", 0.6863, 0.251, 0.6289], ["O", 0.5236, 0.9685, 0.0814], ["O", 0.8613, 0.548, 0.9196], ["O", 0.3152, 0.0105, 0.6818], ["O", 0.8909, 0.3886, 0.6872], ["Mg", 0.6704, 0.2331, 0.4064], ["Mg", 0.005, 0.9705, 0.6343], ["Mg", 0.4514, 0.3679, 0.5806], ["Ti", 0.4526, 0.5948, 0.7829], ["O", 0.6129, 0.2429, 0.2337], ["O", 0.0999, 0.8433, 0.2851], ["O", 0.1162, 0.2299, 0.6184], ["O", 0.8756, 0.2348, 0.8819], ["O", 0.4729, 0.4295, 0.7663], ["O", 0.9278, 0.5532, 0.1614], ["Mg", 0.5724, 0.0322, 0.904], ["Mg", 0.191, 0.295, 0.4765], ["O", 0.9899, 0.6218, 0.3654], ["O", 0.7711, 0.5827, 0.6028], ["Mg", 0.2488, 0.6208, 0.9785], ["Ti", 0.9614, 0.4889, 0.7954], ["Ti", 0.8064, 0.8833, 0.8808], ["Ti", 0.2385, 0.0603, 0.0527], ["O", 0.9289, 0.815, 0.5281], ["O", 0.4855, 0.4977, 0.197], ["O", 0.3648, 0.7039, 0.8771], ["O", 0.6895, 0.8417, 0.9845]]}, "notes_on_the_results": {"known_limit": "Against 12 measured cases on GaN and SiC, ten of this method's conduction edges were within about 0.8 eV, as often high as low. MgO's was about 3 eV too low, and that of an oxide of Al and Ti 1.5 eV too high. So a change in the barrier for electrons between insulators was no better than predicting none. "}, "run_times": ["r²SCAN and HSE06 on the channel's crystal in our DFT code (4 atoms): 11 s on 16 vCPUs (Intel Xeon).", "melt, quench and vibrations of the glass with PET-MAD, 6 runs (112 atoms): 1,407 to 3,600 s each on 4 vCPUs (AMD EPYC, Intel Xeon).", "r²SCAN relaxation of the glass in our DFT code, 6 runs (112 atoms): 219 to 742 s each on 16 vCPUs (AMD EPYC, Intel Xeon).", "levels of the glass in our DFT code, once with HSE06 and twice with dielectric-dependent PBE0, 6 runs (112 atoms): 302 to 437 s each on 16 vCPUs (AMD EPYC).", "melt and quench of the insulator on the channel with PET-MAD, 10 runs (294 atoms): 836 to 1,898 s each on 16 vCPUs (AMD EPYC, Intel Xeon).", "r²SCAN relaxation of the stack in our DFT code, 10 runs (384 atoms): 339 to 1,080 s each on 16 vCPUs (AMD EPYC, Intel Xeon)."]}